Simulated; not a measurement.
{"material": "amorphous SiO₂/largely crystalline HfO₂ with an oxide layer of 75% Lu and 25% Be", "family": "dipole layers between amorphous silica and largely crystalline hafnia", "design": {"dopant": "Lu", "codopant": "Be", "share": 25}, "added_cations_1e14_per_cm2": {"Be": 1.81, "Lu": 5.44}, "method": "Learned potentials made this structure. NEP89 quenched the two films, and PET-MAD relaxed them, and then, with every mass set to 25 u, melted the middle of the stack at 5000 K, held it at 3200 K for 4.5 ps, cooled it to 1400 K in 9 ps and then to 100 K, and relaxed it. r²SCAN at 500 eV (PAW, Γ point, dipole correction) then relaxed it for up to 12 steps, towards 0.12 eV/Å. Atoms tagged 0 stayed where the potentials put them, and those tagged 2 moved as one body. The undoped stacks' and crystalline oxides' values were calculated beforehand in the DFT code, with the same PAW files. A threshold shift is the vacuum step of a blank, which is the same stack with a layer of HfO₂, less this stack's.", "check_against_measurements": "This method missed its check: for six elements, differences between mean shifts were 0.32 V off, where 0.25 was allowed and predicting no change gives 0.44. That supports a large change's direction, and not its size. The other quantities are unchecked. No measured shift was compared for Be. No measured shift was compared for Lu.", "limits": "There is no silicon channel, gate metal or fixed charge, and the layer was put at the interface by hand. The potentials have no explicit long-range electrostatics. PET-MAD's energies favour large dipoles more than r²SCAN's do, so it probably exaggerates differences between layers. The slab's free faces can set its gap. The melt's height is fixed by an assumed volume for each oxide, which the added thickness mostly repeats.", "note": "This is one small glass. Its step scatters from glass to glass by 0.6 to 1.2 V, depending on the layer, so only the mean of many is a prediction. A state's shares are as the DFT code divides it among the atoms, and another division would give other shares.", "zero_of_the_shifts": "The blank only adds HfO₂ to HfO₂, which should shift nothing, yet its vacuum step lies 0.26 ± 0.05 V from that of the stack with no layer, for an unknown cause. So the zero of these shifts is unsure by about that much, and those from the blank were mostly more negative than the measured ones. This layer's mean shift is negative from the blank and positive from the stack with no layer, so the calculation doesn't show which way it moves a threshold.", "threshold_shift_of_all_cells_V": {"mean": -0.246, "standard_error": 0.077, "cells": 128, "mean_from_the_stack_with_no_layer": 0.019}, "r2SCAN": {"vacuum_step_hafnia_less_silica_eV": -1.093, "slab_gap_eV": 4.438, "highest_filled_state_shares": {"O": 0.94, "Si": 0.0, "Hf": 0.04, "Lu": 0.02, "Be": 0.0}, "lowest_empty_state_shares": {"O": 0.39, "Si": 0.0, "Hf": 0.61, "Lu": 0.0, "Be": 0.0}, "threshold_shift_V": -0.277, "largest_force_left_eV_per_angstrom": 0.177, "dopants": {"Be": {"effective_coordination_number": 3.34, "oxygen_bond_angstrom": 1.571, "share_of_its_oxygens_on_Si": 0.71, "share_of_its_oxygens_on_Hf": 0.29}, "Lu": {"effective_coordination_number": 5.42, "oxygen_bond_angstrom": 2.192, "share_of_its_oxygens_on_Si": 0.43, "share_of_its_oxygens_on_Hf": 0.63}}, "Si_O_Si_bridges": 40, "oxygens_on_one_Si": 16, "O_O_bonds": 0}, "structure_from_the_learned_potentials": {"cell_angstrom": [10.5, 10.5, 29.0], "elements": "O O Si O O O O Si Si O O Si O O O Si O O Si Si Si O O Si O O O Si O O Si Si O O O O O Si Si O O O Si Si O O Si O O Si O O O O O O O O O Si O Si Si O O O O Si Si O O Si Hf O O O Hf Hf O O O Hf O Hf O Hf Hf O O Hf Hf O O O O Hf O O O O Hf Hf O Hf Hf O O O O O O O O O Hf Hf Hf Hf O O O O O Hf O O Hf O O O O Hf O O O Hf Hf O O O Hf O O O Lu Lu Be O O Lu Lu O O O Lu O Lu O O O O Be O", "tags": "1000101110101100011011011111001100111011010100010001010111100101000010001122121211112122222221222112121221121122111212221221111111121222112212211111111111111111111", "positions_angstrom": [[0.056, 2.392, 12.238], [0.514, 7.755, 8.233], [7.578, 5.099, 6.272], [5.448, 2.96, 7.626], [2.338, 1.45, 13.081], [6.96, 9.418, 6.054], [1.81, 5.523, 12.768], [9.869, 3.67, 12.972], [2.898, 0.393, 9.803], [1.35, 4.02, 5.687], [2.283, 3.478, 11.247], [0.034, 3.964, 6.672], [1.604, 1.057, 10.538], [4.618, 10.239, 13.872], [3.249, 5.728, 5.917], [6.077, 6.374, 8.525], [7.47, 6.648, 5.698], [9.7, 6.389, 9.83], [1.57, 2.092, 11.781], [3.808, 7.034, 6.682], [6.548, 3.618, 10.415], [7.74, 4.728, 10.385], [5.039, 7.69, 5.853], [7.274, 10.178, 12.204], [9.846, 4.843, 11.881], [7.897, 10.426, 10.748], [7.371, 2.319, 9.898], [8.924, 7.822, 13.312], [6.71, 7.757, 7.958], [0.316, 5.029, 7.863], [7.863, 0.856, 9.433], [4.35, 9.683, 12.376], [4.504, 6.445, 8.055], [2.979, 3.756, 7.758], [8.441, 3.271, 13.58], [3.863, 0.002, 11.063], [8.174, 6.815, 12.158], [4.164, 3.02, 8.583], [8.821, 5.741, 11.014], [1.308, 1.686, 15.646], [4.05, 3.232, 5.435], [1.748, 5.868, 9.951], [5.555, 2.891, 6.019], [2.496, 2.025, 14.638], [9.461, 0.794, 8.865], [3.743, 1.508, 8.991], [9.966, 0.881, 7.336], [5.917, 9.231, 11.955], [0.534, 10.145, 7.023], [2.902, 4.169, 6.167], [2.411, 9.718, 8.763], [6.08, 6.539, 10.1], [6.595, 4.036, 5.507], [6.172, 3.577, 11.986], [0.008, 2.388, 7.059], [8.232, 9.274, 13.106], [8.536, 7.454, 14.866], [3.933, 5.48, 11.454], [3.548, 8.278, 12.346], [0.559, 6.25, 8.874], [9.084, 4.483, 6.106], [8.778, 6.701, 16.284], [1.488, 8.949, 7.677], [5.019, 3.736, 9.798], [8.576, 0.774, 6.526], [6.12, 1.372, 5.844], [6.996, 5.216, 7.807], [7.029, 0.372, 6.78], [2.37, 5.131, 11.279], [2.605, 8.134, 6.791], [6.599, 0.377, 8.405], [6.583, 7.89, 6.334], [5.979, 1.286, 14.864], [5.811, 0.576, 19.06], [6.395, 5.424, 23.557], [1.476, 0.176, 21.751], [4.004, 3.872, 19.406], [2.587, 8.923, 22.033], [0.12, 5.537, 19.234], [9.253, 3.674, 21.553], [5.827, 0.175, 16.533], [4.07, 6.678, 15.902], [10.487, 7.906, 13.126], [1.338, 5.475, 17.502], [3.953, 1.926, 23.522], [3.91, 9.892, 16.013], [0.0, 0.172, 23.139], [4.006, 0.176, 21.557], [9.201, 1.925, 23.513], [2.59, 1.925, 22.042], [7.837, 5.423, 22.03], [9.2, 5.428, 23.509], [6.396, 8.919, 23.558], [5.255, 5.652, 19.337], [1.144, 1.924, 23.565], [5.252, 0.17, 23.142], [4.003, 3.673, 21.558], [2.766, 5.41, 19.988], [2.915, 6.791, 17.693], [6.722, 3.671, 21.751], [3.824, 7.181, 19.468], [5.25, 7.171, 23.136], [3.871, 1.495, 15.364], [5.251, 3.672, 23.143], [7.839, 1.923, 22.035], [8.081, 5.396, 19.773], [2.836, 8.446, 15.235], [1.473, 3.674, 21.752], [3.02, 0.103, 17.667], [0.196, 3.709, 17.384], [9.25, 7.172, 21.546], [6.723, 0.172, 21.748], [2.759, 3.896, 17.823], [5.403, 5.482, 16.636], [9.586, 3.639, 19.363], [10.498, 3.673, 23.141], [9.516, 0.035, 19.481], [2.587, 5.425, 22.036], [1.143, 5.426, 23.559], [9.255, 0.177, 21.551], [2.058, 5.836, 15.393], [4.001, 7.171, 21.552], [6.396, 1.92, 23.562], [7.068, 1.728, 18.047], [10.495, 8.836, 19.152], [7.54, 1.954, 15.993], [3.985, 10.476, 19.472], [5.131, 8.661, 19.261], [5.888, 3.15, 14.316], [5.084, 8.3, 16.53], [2.744, 8.894, 19.986], [10.498, 7.173, 23.133], [8.206, 3.509, 17.933], [1.47, 7.174, 21.741], [3.953, 8.921, 23.508], [7.837, 8.922, 22.028], [6.719, 5.061, 18.035], [8.105, 5.244, 16.174], [6.721, 7.173, 21.74], [1.145, 8.92, 23.558], [9.364, 7.235, 19.388], [9.202, 8.924, 23.503], [3.951, 5.426, 23.513], [8.152, 1.938, 19.893], [1.908, 7.48, 13.639], [1.741, 2.012, 17.746], [6.991, 2.951, 13.146], [8.036, 8.861, 19.91], [8.352, 0.114, 17.893], [9.107, 3.416, 15.847], [5.359, 7.008, 11.931], [3.118, 1.943, 19.766], [4.749, 6.25, 13.96], [6.923, 1.042, 13.02], [4.471, 4.295, 13.285], [10.294, 6.687, 16.828], [6.686, 9.12, 17.985], [5.698, 3.292, 18.385], [0.153, 1.763, 19.188], [2.759, 3.604, 14.338], [7.963, 7.296, 17.638], [1.63, 4.741, 14.3], [0.148, 4.132, 14.324]]}, "structure_after_r2SCAN": {"cell_angstrom": [10.5, 10.5, 29.0], "elements": "O O Si O O O O Si Si O O Si O O O Si O O Si Si Si O O Si O O O Si O O Si Si O O O O O Si Si O O O Si Si O O Si O O Si O O O O O O O O O Si O Si Si O O O O Si Si O O Si Hf O O O Hf Hf O O O Hf O Hf O Hf Hf O O Hf Hf O O O O Hf O O O O Hf Hf O Hf Hf O O O O O O O O O Hf Hf Hf Hf O O O O O Hf O O Hf O O O O Hf O O O Hf Hf O O O Hf O O O Lu Lu Be O O Lu Lu O O O Lu O Lu O O O O Be O", "tags": "1000101110101100011011011111001100111011010100010001010111100101000010001122121211112122222221222112121221121122111212221221111111121222112212211111111111111111111", "positions_angstrom": [[-0.022, 2.389, 12.049], [0.514, 7.755, 8.233], [7.578, 5.099, 6.272], [5.448, 2.96, 7.626], [2.194, 1.359, 12.969], [6.96, 9.418, 6.054], [1.727, 5.326, 12.602], [9.78, 3.586, 12.898], [2.882, 0.39, 9.769], [1.35, 4.02, 5.687], [2.31, 3.362, 11.104], [0.034, 3.964, 6.672], [1.535, 1.0, 10.431], [4.531, 10.033, 13.732], [3.249, 5.728, 5.917], [6.077, 6.374, 8.525], [7.47, 6.648, 5.698], [9.706, 6.371, 9.835], [1.491, 2.037, 11.66], [3.808, 7.034, 6.682], [6.57, 3.568, 10.412], [7.803, 4.612, 10.22], [5.039, 7.69, 5.853], [7.211, 9.973, 12.114], [9.723, 4.829, 11.906], [7.936, 10.227, 10.698], [7.332, 2.181, 10.047], [8.825, 7.636, 13.258], [6.71, 7.757, 7.958], [0.316, 5.029, 7.863], [7.87, 0.775, 9.463], [4.298, 9.505, 12.227], [4.504, 6.445, 8.055], [2.979, 3.756, 7.758], [8.384, 3.077, 13.507], [3.816, -0.043, 11.023], [8.023, 6.701, 12.083], [4.164, 3.02, 8.583], [8.762, 5.683, 10.945], [1.073, 1.508, 15.487], [4.05, 3.232, 5.435], [1.772, 5.834, 9.875], [5.555, 2.891, 6.019], [2.322, 1.873, 14.547], [9.461, 0.794, 8.865], [3.743, 1.508, 8.991], [9.966, 0.881, 7.336], [5.852, 9.056, 11.788], [0.534, 10.145, 7.023], [2.902, 4.169, 6.167], [2.411, 9.718, 8.763], [6.117, 6.435, 10.091], [6.595, 4.036, 5.507], [6.21, 3.726, 11.984], [0.008, 2.388, 7.059], [8.047, 9.063, 13.151], [8.595, 7.104, 14.799], [3.914, 5.375, 11.358], [3.505, 8.105, 12.186], [0.559, 6.25, 8.874], [9.084, 4.483, 6.106], [8.671, 6.272, 16.198], [1.488, 8.949, 7.677], [5.041, 3.666, 9.81], [8.576, 0.774, 6.526], [6.12, 1.372, 5.844], [6.996, 5.216, 7.807], [7.029, 0.372, 6.78], [2.368, 5.021, 11.152], [2.605, 8.134, 6.791], [6.599, 0.377, 8.405], [6.583, 7.89, 6.334], [5.853, 1.072, 14.661], [5.568, 0.119, 18.842], [6.109, 4.909, 23.347], [1.19, -0.339, 21.541], [3.834, 3.352, 19.201], [2.301, 8.408, 21.823], [-0.14, 5.023, 19.351], [8.967, 3.159, 21.342], [5.686, -0.055, 16.338], [3.833, 6.436, 15.761], [10.357, 7.786, 12.929], [1.202, 5.004, 17.818], [3.667, 1.411, 23.311], [3.768, 9.668, 15.806], [-0.285, -0.343, 22.928], [3.72, -0.339, 21.347], [8.916, 1.41, 23.302], [2.304, 1.41, 21.832], [7.551, 4.908, 21.819], [8.914, 4.913, 23.298], [6.111, 8.404, 23.347], [5.029, 5.094, 19.225], [0.858, 1.409, 23.355], [4.966, -0.345, 22.932], [3.718, 3.158, 21.348], [2.459, 4.912, 19.69], [2.705, 6.404, 17.557], [6.437, 3.156, 21.54], [3.698, 6.705, 19.279], [4.964, 6.656, 22.925], [3.675, 1.268, 15.231], [4.965, 3.157, 22.933], [7.553, 1.408, 21.824], [7.796, 4.91, 19.55], [2.664, 8.283, 15.043], [1.188, 3.159, 21.541], [2.813, -0.275, 17.479], [0.031, 3.317, 17.417], [8.965, 6.657, 21.336], [6.437, -0.343, 21.537], [2.594, 3.427, 17.637], [5.184, 5.268, 16.566], [9.305, 3.122, 19.219], [10.212, 3.158, 22.93], [9.255, -0.471, 19.289], [2.301, 4.91, 21.825], [0.857, 4.911, 23.349], [8.969, -0.338, 21.34], [1.934, 5.788, 15.095], [3.715, 6.656, 21.341], [6.11, 1.405, 23.351], [6.844, 1.257, 17.783], [10.263, 8.355, 19.03], [7.472, 1.58, 15.747], [3.76, 9.981, 19.274], [4.945, 8.188, 19.06], [5.736, 2.966, 14.218], [4.888, 8.061, 16.329], [2.541, 8.38, 19.776], [10.212, 6.658, 22.922], [7.994, 3.035, 17.725], [1.184, 6.659, 21.53], [3.668, 8.406, 23.297], [7.551, 8.407, 21.817], [6.507, 4.602, 17.837], [8.014, 4.823, 15.994], [6.435, 6.658, 21.53], [0.859, 8.405, 23.347], [9.117, 6.757, 19.163], [8.916, 8.409, 23.292], [3.666, 4.911, 23.302], [7.875, 1.446, 19.688], [1.789, 7.314, 13.438], [1.522, 1.559, 17.632], [6.906, 3.032, 13.166], [7.783, 8.377, 19.694], [8.148, -0.349, 17.661], [9.094, 2.989, 15.735], [5.369, 6.828, 11.945], [2.864, 1.455, 19.579], [4.67, 6.03, 13.884], [6.783, 0.836, 12.856], [4.31, 4.12, 13.172], [10.073, 6.217, 17.037], [6.473, 8.706, 17.744], [5.463, 2.829, 18.091], [-0.108, 1.247, 19.021], [2.634, 3.449, 14.312], [7.716, 6.871, 17.44], [1.528, 4.606, 14.194], [0.066, 3.972, 14.26]]}, "run_times": ["melt and quench of 2 cells with the learned potential PET-MAD, 64 runs (163 atoms): 2,660 to 5,688 s each on 4 vCPUs (AMD EPYC, Intel Xeon).", "r²SCAN relaxation, 128 runs (163 atoms): 134 to 571 s each on 16 vCPUs (AMD EPYC, Intel Xeon).", "HSE06 single point, 4 runs (163 atoms): 427 to 854 s each on 16 vCPUs (AMD EPYC, Intel Xeon)."]}